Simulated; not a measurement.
{"formula": "Ir3Ge7", "space_group": "Im-3m", "property": "surface energy and work function", "of": {"face": "(1 0 0)", "termination": "Ir (out of IrGe4), with half a plane of Ge at 0.78 Å, 4 Ge (out of IrGe4) at 1.50 Å and Ir4Ge4 at 2.96 Å beneath it as cut"}, "method": {"name": "r²SCAN on a slab", "program": "dft", "known_error": "In our r²SCAN tests, work functions were 0.2 eV too low on average and up to 0.7 (37 faces of 16 crystals), and five elements' mean surface energies within 21% of measurement; compounds' are untested."}, "notes": ["The surface stress is rough: in our test on one face of a metal, it went from 0.8 to 1.9 N/m with the mesh and the thickness.", "The cut isn't flat, but goes round some atoms.", "The cut breaks 15.8 Ir–Ge (2.58 Å), 5.3 Ge–Ge (2.49 Å) and 2.6 Ir–Ir (2.79 Å) bonds per nm², for the two new faces together.", "The slab is bare and stoichiometric. A learned potential (PET-OMat) chose its cut and starting positions, from which r²SCAN relaxed it. A reconstruction may have been missed, and no other thickness was tried.", "The values leave out spin–orbit coupling."], "structure": {"cell": {"a": 8.704}, "sites": [["Ir", "12e", 0.3398, 0, 0], ["Ge", "12d", 0.25, 0, 0.5], ["Ge", "16f", 0.1673, 0.1673, 0.1673]], "relaxed_in": "r²SCAN", "starting_structure": "a calculated one from the Materials Project", "slab": {"atoms": 60, "thickness_A": 13.1, "surface_cell": {"a": 8.7, "b": 8.7, "gamma": 90.0}}}, "values": {"surface_energy_J_per_m2": 1.34, "work_function_eV": 4.69, "tensile_surface_stress_averaged_over_directions_N_per_m": 0.8, "outer_atoms_move_out_from_slab_middle_A": {"Ir": -0.45}}, "ground_state": {"method": "r²SCAN", "program": "dft", "energy_above_hull_meV_per_atom": 10, "magnetic_order": "none"}, "notes_on_the_results": {"notes": ["Another cut of this face gives 1.24 J/m².", "The remaining notes are on the crystal's structure and ground state.", "Spin–orbit coupling takes the ground state's density of states at the Fermi level from 0.07 to 0.13 per eV per atom."]}, "run_times": {"this_property": ["The learned potential PET-OMat, first guess at the structure, which DFT may not use (20 atoms): 8 s on 4 vCPUs (AMD EPYC).", "The learned potential PET-OMat, screening and relaxations of candidate slabs, 4 runs (at most 112 atoms): from 60 s (1 face) to 4.5 min (7 faces) on 16 vCPUs (AMD EPYC), summing to 8.1 min.", "r²SCAN relaxation in a fixed cell, 6 runs (cell with vacuum): from 43 s (40 atoms, 25 k-points, 8 steps) to 3.2 min (60 atoms, 15 k-points, 10 steps) on 16 vCPUs (AMD EPYC), summing to 11 min.", "r²SCAN single point, 9 runs: from 35 s (40 atoms, 64 k-points, cell with vacuum) to 2.7 min (20 atoms, 760 k-points) on 16 vCPUs, summing to 15 min.", "Together these used 8.9 vCPU-hours.", "These runs were for 6 cuts of its faces together."]}}